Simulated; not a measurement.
{"formula": "Ba5Ta4O15", "space_group": "P-3m1", "property": "Raman spectrum", "method": {"name": "harmonic modes at Γ, from force constants, Born charges and Raman tensors by perturbation theory in r²SCAN, with Placzek's formula for a powder's areas at 532 nm and 300 K, off resonance", "program": "The DFT code, with our own scripts for the modes, their symmetries and their areas", "known_error": "In our tests on 40 insulators, half of 110 measured Raman lines were met within 1.4%, and nine in ten within 7%; the line of largest area was the one that is measured strongest in 8 of 10 crystals (whose spectra we took from memory), and no efficiency was set against a measured one."}, "notes": ["Strongest means of largest area. Widths aren't calculated, and a narrow line may stand taller.", "The values leave out spin–orbit coupling.", "The remaining notes are on the crystal's structure and ground state.", "In a wide-gap oxide of Ti, V, Nb, Ta, Mo or W, the gap in r²SCAN is typically 0 to 15% below the measured edge of absorption, by our tests.", "With spin–orbit coupling a gap in r²SCAN is usually too narrow, so it needn't be nearer the real one than the gap without."], "structure": {"cell": {"a": 5.8, "c": 11.85}, "sites": [["Ba", "1a", 0, 0, 0], ["Ba", "2d", "1/3", "2/3", 0.2114], ["Ba", "2d", "1/3", "2/3", 0.5681], ["Ta", "2c", 0, 0, 0.3137], ["Ta", "2d", "1/3", "2/3", 0.8962], ["O", "3e", 0.5, 0, 0], ["O", "6i", 0.1633, 0.8367, 0.3859], ["O", "6i", 0.1689, 0.8311, 0.8093]], "relaxed_in": "r²SCAN", "starting_structure": "a measured one from the Crystallography Open Database"}, "values": {"lines_allowed_by_symmetry": 18, "strongest_line_cm-1": 764, "strongest_line_percent_of_area": 42, "strongest_line_efficiency_1e-9_per_cm_per_sr": 370, "total_efficiency_1e-9_per_cm_per_sr": 880, "lines": [{"frequency_cm-1": 74, "symmetry": "Eg", "area_percent_of_strongest": 1, "kinetic_energy_and_motion": "Ba 45%, Ta 45%"}, {"frequency_cm-1": 97, "symmetry": "A1g", "area_percent_of_strongest": "<1", "kinetic_energy_and_motion": "Ba 94%"}, {"frequency_cm-1": 108, "symmetry": "Eg", "area_percent_of_strongest": 8, "kinetic_energy_and_motion": "Ba 96%"}, {"frequency_cm-1": 116, "symmetry": "A1g", "area_percent_of_strongest": 18, "kinetic_energy_and_motion": "Ba 95%"}, {"frequency_cm-1": 132, "symmetry": "A1g", "area_percent_of_strongest": "<1", "kinetic_energy_and_motion": "Ta 82%"}, {"frequency_cm-1": 141, "symmetry": "Eg", "area_percent_of_strongest": 2, "kinetic_energy_and_motion": "Ba 55%, Ta 37%"}, {"frequency_cm-1": 161, "symmetry": "Eg", "area_percent_of_strongest": "<1", "kinetic_energy_and_motion": "O 52%, Ta 46%"}, {"frequency_cm-1": 214, "symmetry": "A1g", "area_percent_of_strongest": "<1", "kinetic_energy_and_motion": "Ta 94%"}, {"frequency_cm-1": 234, "symmetry": "Eg", "area_percent_of_strongest": "<1", "kinetic_energy_and_motion": "O 79%, Ta 20%"}, {"frequency_cm-1": 275, "symmetry": "Eg", "area_percent_of_strongest": 2, "kinetic_energy_and_motion": "O 68%, Ta 32%"}, {"frequency_cm-1": 311, "symmetry": "Eg", "area_percent_of_strongest": 66, "kinetic_energy_and_motion": "O 93%"}, {"frequency_cm-1": 388, "symmetry": "Eg", "area_percent_of_strongest": "<1", "kinetic_energy_and_motion": "O 98%"}, {"frequency_cm-1": 429, "symmetry": "A1g", "area_percent_of_strongest": "<1", "kinetic_energy_and_motion": "O 97%"}, {"frequency_cm-1": 437, "symmetry": "A1g", "area_percent_of_strongest": 4, "kinetic_energy_and_motion": "O 91%"}, {"frequency_cm-1": 557, "symmetry": "Eg", "area_percent_of_strongest": 13, "kinetic_energy_and_motion": "O 98%; stretches Ta–O"}, {"frequency_cm-1": 687, "symmetry": "Eg", "area_percent_of_strongest": 4, "kinetic_energy_and_motion": "O 92%; stretches Ta–O"}, {"frequency_cm-1": 764, "symmetry": "A1g", "area_percent_of_strongest": 100, "kinetic_energy_and_motion": "O 96%; stretches Ta–O"}, {"frequency_cm-1": 861, "symmetry": "A1g", "area_percent_of_strongest": 19, "kinetic_energy_and_motion": "O 98%; stretches Ta–O"}], "optical_modes_by_where_symmetry_allows_them": {"Raman": "8A1g + 10Eg", "infrared": "10A2u + 13Eu", "neither Raman nor infrared": "3A1u + 2A2g"}, "mean_electronic_permittivity": 4.39}, "ground_state": {"method": "r²SCAN", "program": "dft", "energy_above_hull_meV_per_atom": 0, "magnetic_order": "none"}, "notes_on_the_results": {"notes": ["A separate calculation of its harmonic spectrum, by frozen waves, found no imaginary mode at its own wavevectors."]}, "run_times": {"this_property": ["r²SCAN DFPT Γ-point phonons, permittivity and Born charges with their ground state (24 atoms, 36 k-points, 36-point k-mesh for the density and further k-points of its own for the field's response): 56 s on 16 vCPUs (AMD EPYC).", "r²SCAN DFPT Raman tensors and χ⁽²⁾ with their ground state (24 atoms, 18 k-points, 32-point k-mesh for the density and further k-points of its own for the field's response): 3.0 min on 16 vCPUs (Intel Xeon).", "Together these used 62 vCPU-minutes."]}}